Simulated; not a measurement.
{"formula": "K3Bi3US8", "space_group": "R-3m", "property": "orbital make-up of the electronic states", "method": {"name": "r²SCAN+rVV10, with Löwdin's projections of the states", "program": "our DFT code", "known_error": "In our tests on 61 crystals, our DFT code and VASP agreed within 0.05 eV on a centre and 1 point on a share nine times in ten, but another choice of orbitals often changes a share by 10 to 60% of itself, and typically moves a centre by 0.1 eV, or by 0.3 for an early metal's d and 0.7 for a metal's p."}, "notes": ["Our DFT code projects the states on free atoms' orbitals, made orthogonal by Löwdin's method, and our own script averages over energy, so counts and shares are approximate.", "A shell's centre is the mean energy of the middle 80% of its filled states, over all its element's atoms, and its marks are the means around their 10% and 90% points. Its count includes its share of the bonds, so a formally empty shell has one too.", "Energies are from the valence-band top, and states are counted down to −12 eV, or −17 for K 3p, Bi 6s, Bi 6p, U 6d and S 3p. A shell may have gaps between its marks, so its centre is a mean and needn't be a level. Weight in a distant band can pull a mark far out, and the centre too.", "In reality the 5f states of U are much changed by spin–orbit coupling and by correlation, which are left out, so their figures are only a rough guide.", "The shares of the highest filled and the lowest empty state are means over any states that are degenerate with them. Those within 0.3 eV can differ, since a flatter band nearby can outweigh that state.", "The rest of the states lies in shells that aren't named, such as most elements' outer s, or in no orbital, as between the atoms. Most metals' empty p shells aren't projected on, so their neighbours' counts and shares take in part of that weight.", "The d shell of U is wide enough to take in part of the neighbours' states, so its weight in the filled states can be too high.", "These states are calculated without spin–orbit coupling, which would split Bi 6p, and could mix or swap the make-up of the band edges.", "The remaining notes are on the crystal's structure and ground state.", "A partly filled 5f shell has several states in r²SCAN, and a calculation can end in one that is up to 0.1 eV per atom above the lowest, with another gap and another ranking of the magnetic orders.", "The ground state's moments on uranium are the spins alone, without the orbital moments that spin–orbit coupling brings. The real moments on uranium, and their order, may be quite different, or they may vanish.", "r²SCAN puts the filled 5f levels of uranium too high and the empty ones too low, so the real gap may be much wider than r²SCAN's.", "The ground state's band edges weren't searched for again with spin–orbit coupling, so its gap with that may be too wide. The ground state's two gaps alone don't show whether spin–orbit coupling has inverted the bands.", "With spin–orbit coupling a gap in r²SCAN+rVV10 is usually too narrow, unless the bands are inverted, so it needn't be nearer the real one than the gap without.", "r²SCAN+rVV10 can choose the wrong magnetic order, or give one to a crystal that really has none."], "caution": "The crystal's structure or ground state is in some doubt; see the notes after the results.", "structure": {"cell": {"a": 8.152, "c": 22.241}, "sites": [["K", "9d", 0.5, 0, 0.5], ["Bi", "9e", 0.5, 0, 0], ["U", "3a", 0, 0, 0], ["S", "6c", 0, 0, 0.2623], ["S", "18h", 0.1608, 0.8392, 0.0678]], "relaxed_in": "r²SCAN+rVV10", "starting_structure": "a calculated one from the Alexandria database"}, "values": {"filled_shells": {"K 3p": {"electrons_per_atom": 6.0, "centre_eV": -14.1, "lower_mark_eV": -14.3, "upper_mark_eV": -13.7}, "Bi 6s": {"electrons_per_atom": 2.0, "centre_eV": -10.53, "lower_mark_eV": -14.0, "upper_mark_eV": -3.1}, "Bi 6p": {"electrons_per_atom": 2.1, "centre_eV": null, "lower_mark_eV": null, "upper_mark_eV": -3.2}, "U 6d": {"electrons_per_atom": 2.4, "centre_eV": null, "lower_mark_eV": null, "upper_mark_eV": -2.0}, "U 5f": {"electrons_per_atom": 2.9, "centre_eV": -0.71, "lower_mark_eV": -2.4, "upper_mark_eV": 0.0}, "S 3p": {"electrons_per_atom": 4.8, "centre_eV": -2.78, "lower_mark_eV": -4.6, "upper_mark_eV": -1.6}}, "shares_within_0.3_eV_of_the_valence_band_top_percent": {"U 5f": 88, "S 3p": 9, "Bi 6p": 1, "the rest": 1}, "shares_within_0.3_eV_of_the_conduction_band_bottom_percent": {"U 5f": 76, "S 3p": 15, "Bi 6p": 4, "the rest": 4}, "shares_of_the_highest_filled_state_percent": {"U 5f": 86, "S 3p": 11, "Bi 6p": 2, "the rest": 1}, "shares_of_the_lowest_empty_state_percent": {"U 5f": 50, "Bi 6p": 21, "S 3p": 19, "the rest": 10}}, "ground_state": {"method": "r²SCAN+rVV10", "program": "our DFT code", "energy_above_hull_meV_per_atom": 9, "magnetic_order": "antiferromagnetic"}, "notes_on_the_results": {"notes": ["Part of Bi 6p lies far down, among the s bands, which pull its lower mark down to −12.5 eV, and can pull its centre too, which comes out at −4.99 eV, so neither is given as a value.", "Part of U 6d lies far down, among the s bands, which pull its lower mark down to −13.0 eV, and can pull its centre too, which comes out at −5.12 eV, so neither is given as a value.", "The highest energy at which K 3p holds most of the states is −13.80 eV, with no empty range between that and the next filled states.", "The remaining notes are on the crystal's structure and ground state.", "In its magnetic order, a distortion strains the crystal by up to 0.2%, which is averaged out in the structure that is given."]}, "run_times": {"this_property": ["Our DFT code, r²SCAN+rVV10 single point with density of states (30 atoms, 3×3×3 k-mesh, 245-point k-mesh for the density of states, spin-polarised): 2.4 min on 16 vCPUs (AMD EPYC)."]}}